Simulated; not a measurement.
{"formula": "TiTaC2", "space_group": "P4/mmm", "property": "dilute substitutional solute", "of": {"solute": "Cu"}, "method": {"name": "r²SCAN supercell, relaxed in a fixed cell and corrected for its strain", "program": "dft", "known_error": "In pure non-magnetic metals, plain r²SCAN missed 22 measured heats of solution by 0.13 eV on average and up to 0.5, 32 changes of volume by 0.6 Å³ and up to 3.8, with transition metals' the worst, and 18 bindings with a vacancy by 0.07 eV and up to 0.2, and all three heats at saturation were 0.3 to 0.7 eV too high; no compound was checked."}, "notes": ["One atom of Cu took the place of one of C or Ti or Ta in a supercell of 68 atoms that repeats every 9.3 Å, and the atoms were relaxed in the fixed cell. Each of four unlike sites was calculated.", "No site between the atoms was calculated. Each relaxation kept its starting symmetry, so a lower form with less would have been missed. Zero-point motion and the entropy of vibrations are left out.", "An element's sites are numbered in the order in which the structure lists them.", "The values leave out spin–orbit coupling."], "caution": "Some of these results are doubtful; see the notes after them.", "values": {"replaces": "C", "site": ["C", "1c", 0.5, 0.5, 0], "heat_of_solution_from_its_element_eV": 2.33, "chemical_potential_of_the_replaced_atom_for_that_heat_from_its_element_eV": -0.82, "heat_of_solution_at_saturation_eV": 2.33, "change_of_volume_Å3_per_solute_atom": 8.2}, "structure": {"cell": {"a": 3.115, "c": 4.391}, "sites": [["Ti", "1a", 0, 0, 0], ["Ta", "1d", 0.5, 0.5, 0.5], ["C", "1b", 0, 0, 0.5], ["C", "1c", 0.5, 0.5, 0]], "relaxed_in": "r²SCAN", "starting_structure": "an ordered model of a disordered alloy, made by putting other elements into a structure from the Materials Project or the Crystallography Open Database and relaxing it with the learned potential PET-OMat"}, "ground_state": {"method": "r²SCAN", "program": "dft", "energy_above_hull_meV_per_atom": 0, "magnetic_order": "none"}, "notes_on_the_results": {"notes": ["Its heat of solution on C2 is 2.33 eV, counted from fcc Cu (space group Fm-3m). That is for the growth of the host that favours the solute most, with a chemical potential, counted from the element at 0 K, of −0.82 eV for C, in equilibrium with solid Ti₃Ta₃C₅ from our own calculations. It would be 2.94 eV on C1, 3.58 eV on Ti and 3.92 eV on Ta, in the growth that favours each. So those differences aren't site preferences. In a growth in which the host is poorest in C, the Cu prefers the site of C2 to that of Ti by 2.09 eV. In a growth in which the host is poorest in Ti, the Cu prefers the site of C2 to that of Ti by 0.42 eV. In a growth in which the host is poorest in Ta, the Cu prefers the site of C2 to that of Ti by 0.45 eV. None of the compounds of Cu that were calculated would form first in that growth, so the heat at saturation is the same. The higher that is, the less dissolves.", "Relaxing moves the nearest atoms: 2 Ta by 0.20 Å outwards on average; 4 Ti by 0.18 Å outwards on average. By the cell's stress and the host's bulk modulus, each atom of Cu would swell the crystal by 8.2 Å³, or 77% of a mean atom's volume. For the fixed cell's strain, 0.06 eV has been taken off its energy there. For so large a misfit, larger cells changed the heats by up to 0.2 eV in our tests. The Cu has next to no moment."]}, "run_times": {"this_property": ["Choice of a supercell: 3 s on 16 vCPUs (AMD EPYC).", "r²SCAN single point, 11 runs: from 12 s (4 atoms, 3,570 k-points) to 2.9 min (68 atoms, 210 k-points) on 16 vCPUs (AMD EPYC), summing to 16 min.", "r²SCAN relaxation in a fixed cell, 8 runs (68 atoms, 3×3×3 k-mesh): from 32 s to 53 s (both of those: 4 steps) on 16 vCPUs (AMD EPYC), summing to 5.6 min.", "Together these used 5.8 vCPU-hours.", "Its runs, timed or not, include those on the perfect crystal, but not any shared ones behind its elements' energies and its competing phases."]}}